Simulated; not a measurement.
{"series": "A molecule parts over two of the surface's atoms (the proton's relay: none; the surface: Ru(0001), with a quarter layer of O in hcp hollows (2×2); the atoms to which its halves are drawn: Ru and O)", "what_changes": "the etchant", "about": "These values are gathered from the members' own records, and the series may have further members that aren't given here. A pair of members is compared in the methods that have both. The methods disagree on it if two put it in opposite orders, each by more than any stated margin, and it's otherwise too close to tell if one is within that margin. Signs are counted likewise. A percentage is null where the mean size is within the margin. Agreement between methods doesn't show that they're right.", "quantities": [{"quantity": "the largest rise on the whole way from the reactants to the products, any desorption included, in eV", "methods_and_checks": ["Plane-wave PAW DFT on slabs in the DFT code, with no zero-point terms. A learned potential proposed the structures, r²SCAN+rVV10 converged them, and any other method is a single point on those. This sort of step hasn't been checked against measurements. Where 17 saddles from the same search were set against experiments, mostly for small molecules on silicon and metals, r²SCAN+rVV10's energy from the gas was off by 0.38 eV on average (70% of their mean size), and too low in 16. In a related check of 14 measured bonds of H, O, Cl and I atoms to metals, r²SCAN+rVV10 overbound by a mean 12% (28% in the four with a halogen), where RPBE erred by 5%. RPBE has no dispersion term, so can put a state that dispersion binds, as it does a large adsorbed molecule, far too high. The methods' agreement is therefore also counted without it."], "members": [{"member": "HBr", "note": "No saddle was found.", "r²SCAN+rVV10": 0.0}, {"member": "HCl", "note": "No saddle was found.", "r²SCAN+rVV10": 0.0}, {"member": "HF", "r²SCAN+rVV10": 0.22, "rev-vdW-DF2": 0.22, "RPBE": 0.3}]}, {"quantity": "the adsorption energy, in eV", "methods_and_checks": ["Plane-wave PAW DFT on slabs in the DFT code, with no zero-point terms. A learned potential proposed the structures, r²SCAN+rVV10 converged them, and any other method is a single point on those. This sort of step hasn't been checked against measurements. Where 17 saddles from the same search were set against experiments, mostly for small molecules on silicon and metals, r²SCAN+rVV10's energy from the gas was off by 0.38 eV on average (70% of their mean size), and too low in 16. In a related check of 14 measured bonds of H, O, Cl and I atoms to metals, r²SCAN+rVV10 overbound by a mean 12% (28% in the four with a halogen), where RPBE erred by 5%. RPBE has no dispersion term, so can put a state that dispersion binds, as it does a large adsorbed molecule, far too high. The methods' agreement is therefore also counted without it."], "members": [{"member": "HBr", "r²SCAN+rVV10": -0.84, "rev-vdW-DF2": -0.7, "RPBE": -0.06}, {"member": "HCl", "r²SCAN+rVV10": -0.74, "rev-vdW-DF2": -0.61, "RPBE": -0.02}, {"member": "HF", "r²SCAN+rVV10": -0.55, "rev-vdW-DF2": -0.39, "RPBE": -0.03}], "agreement": {"margin": 0.03, "all methods but RPBE": {"on_each_member's_sign": {"agree": 3, "disagree": 0}, "on_each_pair's_order": {"agree": 3, "disagree": 0}}, "all methods": {"on_each_member's_sign": {"agree": 1, "disagree": 0, "too_close_to_tell": 2}, "on_each_pair's_order": {"agree": 1, "disagree": 0, "too_close_to_tell": 2}}, "rev-vdW-DF2 against r²SCAN+rVV10": {"on_each_member's_sign": {"agree": 3, "disagree": 0}, "on_each_pair's_order": {"agree": 3, "disagree": 0}, "mean_difference": 0.143, "mean_absolute_difference_as_percent_of_the_mean_size": 20.2, "mean_absolute_difference_in_changes_between_members_as_percent_of_their_mean_size": 10.3}, "RPBE against r²SCAN+rVV10": {"on_each_member's_sign": {"agree": 1, "disagree": 0, "too_close_to_tell": 2}, "on_each_pair's_order": {"agree": 1, "disagree": 0, "too_close_to_tell": 2}, "mean_difference": 0.673, "mean_absolute_difference_as_percent_of_the_mean_size": 94.8, "mean_absolute_difference_in_changes_between_members_as_percent_of_their_mean_size": 89.7}}}, {"quantity": "the reaction energy, in eV", "methods_and_checks": ["Plane-wave PAW DFT on slabs in the DFT code, with no zero-point terms. A learned potential proposed the structures, r²SCAN+rVV10 converged them, and any other method is a single point on those. This sort of step hasn't been checked against measurements. Where 17 saddles from the same search were set against experiments, mostly for small molecules on silicon and metals, r²SCAN+rVV10's energy from the gas was off by 0.38 eV on average (70% of their mean size), and too low in 16. In a related check of 14 measured bonds of H, O, Cl and I atoms to metals, r²SCAN+rVV10 overbound by a mean 12% (28% in the four with a halogen), where RPBE erred by 5%. RPBE has no dispersion term, so can put a state that dispersion binds, as it does a large adsorbed molecule, far too high. The methods' agreement is therefore also counted without it."], "members": [{"member": "HBr", "note": "Its path ends as Br (on 1 Ru) + H (on 1 O). It's to the lowest product found, which is at another bond or site than the path. The path's own is -1.53 eV in r²SCAN+rVV10. The lowest product also has Ru64–O65 formed, and Ru50–O65 parted, which its energy includes. The lowest product found is Br (on 2 Ru) + H (on 1 O). ", "r²SCAN+rVV10": -1.88, "rev-vdW-DF2": -1.68, "RPBE": -1.0}, {"member": "HCl", "note": "Its path ends as Cl (on 1 Ru) + H (on 1 O). It's to the lowest product found, which is at another bond or site than the path. The path's own is -1.25 eV in r²SCAN+rVV10. The lowest product also has Ru64–O65 formed, and Ru50–O65 parted, which its energy includes. The lowest product found is Cl (on 2 Ru) + H (on 1 O). ", "r²SCAN+rVV10": -1.53, "rev-vdW-DF2": -1.36, "RPBE": -0.71}, {"member": "HF", "note": "Its path ends as F (on 1 Ru) + H (on 1 O).", "r²SCAN+rVV10": -0.45, "rev-vdW-DF2": -0.31, "RPBE": 0.09}], "agreement": {"margin": 0.03, "all methods but RPBE": {"on_each_member's_sign": {"agree": 3, "disagree": 0}, "on_each_pair's_order": {"agree": 3, "disagree": 0}}, "all methods": {"on_each_member's_sign": {"agree": 2, "disagree": 1}, "on_each_pair's_order": {"agree": 3, "disagree": 0}}, "rev-vdW-DF2 against r²SCAN+rVV10": {"on_each_member's_sign": {"agree": 3, "disagree": 0}, "on_each_pair's_order": {"agree": 3, "disagree": 0}, "mean_difference": 0.17, "mean_absolute_difference_as_percent_of_the_mean_size": 13.2, "mean_absolute_difference_in_changes_between_members_as_percent_of_their_mean_size": 4.2}, "RPBE against r²SCAN+rVV10": {"on_each_member's_sign": {"agree": 2, "disagree": 1}, "on_each_pair's_order": {"agree": 3, "disagree": 0}, "mean_difference": 0.747, "mean_absolute_difference_as_percent_of_the_mean_size": 58.0, "mean_absolute_difference_in_changes_between_members_as_percent_of_their_mean_size": 23.8}}}]}